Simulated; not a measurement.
{"formula": "BaPtIn", "space_group": "P2_13", "property": "relaxed structure and formation energy", "method": {"name": "r²SCAN", "program": "our DFT code", "known_error": "On alloys and other crystals with few anions or none in our tests, it missed measured formation enthalpies by 0.05 eV per atom and volumes by 1.5% on average. Its competing phases and elements may have used any of our builds. Put on one zero, their energies agreed within 0.13 meV per atom in nine of ten, but about one magnetic run in fifty ended in another state."}, "notes": ["A learned potential took the relaxation's first steps, and DFT finished it. No distortion of lower symmetry was looked for, except any that an order of spins or orbitals brings, so the crystal may be unstable against one.", "The values with spin–orbit coupling rest on a further run, with no atom moved. All the others leave it out. In our tests on six compounds, our DFT code and VASP differed by 0.01 eV per atom on average in the coupling's effect on the formation energy.", "The hull is built from a list of measured and predicted phases of these elements, in the same method. Most of those were relaxed by a learned potential and then loosely by DFT, which in a few left the potential's cell as it was.", "In our tests the cohesive energies of 22 transition metals missed by 0.4 eV per atom on average, and a compound carries its elements' errors in proportion.", "The states at the Fermi level are averaged over about 0.1 eV.", "The formation energy is relative to bcc Ba, fcc Pt and tetragonal In."], "values": {"formation_energy_eV_per_atom": -0.827, "energy_above_hull_meV_per_atom": 0, "cohesive_energy_eV_per_atom": 4.2, "band_gap_eV": 0.0, "states_at_fermi_level_per_eV_per_atom": 0.52, "unenhanced_sommerfeld_coefficient_mJ_per_K2_per_mol_of_atoms": 1.22, "density_g_per_cm3": 7.92, "volume_Å3_per_atom": 31.26, "magnetic_order": "none", "formation_energy_with_spin_orbit_eV_per_atom": -0.797, "band_gap_with_spin_orbit_eV": 0.0, "states_at_fermi_level_with_spin_orbit_per_eV_per_atom": 0.55, "dimensions_of_bonding": 3, "is_polar": false, "nearest_neighbours_Å": {"Pt–In": 2.64, "Ba–Pt": 3.24}, "neighbours": {"Ba": "4 Pt (1 at 3.24 and 3 at 3.42 Å) and 7 In (3 at 3.70, 3 at 3.92 and 1 at 4.13 Å)", "Pt": "3 In at 2.64 Å and 4 Ba (1 at 3.24 and 3 at 3.42 Å)", "In": "3 Pt at 2.64 Å and 7 Ba (3 at 3.70, 3 at 3.92 and 1 at 4.13 Å)"}, "lowest_mixture_of_other_formulas": [{"formula": "Ba3Pt4In4", "space_group": "Immm", "share_of_atoms": 0.458, "formation_energy_eV_per_atom": -0.833, "structure_is_from": "OQMD"}, {"formula": "Ba2Pt2In", "space_group": "C2/c", "share_of_atoms": 0.417, "formation_energy_eV_per_atom": -0.847, "structure_is_by_analogy": true}, {"formula": "BaIn2", "space_group": "Imma", "share_of_atoms": 0.125, "formation_energy_eV_per_atom": -0.655, "structure_is_from": "the Materials Project"}], "energy_above_that_mixture_meV_per_atom": -10}, "structure": {"cell": {"a": 7.212}, "sites": [["Ba", "4a", 0.0769, 0.0769, 0.0769], ["Pt", "4a", 0.8173, 0.8173, 0.8173], ["In", "4a", 0.4074, 0.4074, 0.4074]], "relaxed_in": "r²SCAN", "before_relaxation": {"source": "a calculated one from the Open Quantum Materials Database", "space_group": "P2_13", "cell": {"a": 7.259}, "sites": [["Ba", "4a", 0.0767, 0.0767, 0.0767], ["Pt", "4a", 0.8149, 0.8149, 0.8149], ["In", "4a", 0.4083, 0.4083, 0.4083]]}}, "notes_on_the_results": {"notes": ["Another structure of this formula, one built by analogy with a form of SrPtIn, in space group Pnma, lies 15 meV per atom above the crystal.", "The relaxed crystal is itself among the listed phases, one from Alexandria.", "No lower state came from starting with parallel spins."]}, "run_times": {"relaxation_and_ground_state": ["The learned potential PET-MAD, first guess at the structure, which DFT may not use (12 atoms): 18 s on 4 vCPUs (Intel Xeon).", "Our DFT code, r²SCAN single point, 5 runs (12 atoms): from 12 s (5×5×5 k-mesh, light settings) to 24 s (5×5×5 k-mesh, spin-polarised, light settings) on 4 vCPUs (AMD EPYC), summing to 94 s.", "Our DFT code, r²SCAN relaxation (12 atoms, 108 k-points, 5 steps): 13 s on 16 vCPUs (AMD EPYC).", "Our DFT code, r²SCAN single point with band energies (12 atoms, 128 k-points, bands at 65 k-points): 15 s on 16 vCPUs (AMD EPYC).", "Our DFT code, r²SCAN single point with density of states (12 atoms, 54 k-points, 432-point k-mesh for the density of states): 26 s on 4 vCPUs (AMD EPYC).", "Our DFT code, r²SCAN+SOC single point with density of states (12 atoms, 54 k-points, 432-point k-mesh for the density of states): 25 s on 16 vCPUs (AMD EPYC).", "Together these used 23 vCPU-minutes."]}}